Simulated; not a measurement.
{"formula": "Ba2OSe", "space_group": "Pmn2_1", "property": "point defect", "of": {"defect": "O vacancy"}, "method": {"name": "HSE06 supercell at one k-point, with the atoms held where r²SCAN+rVV10 left them after a search in PBEsol, and corrected for its size", "program": "VASP 6.6.1, with our DFT code for the band gap and the permittivities, and pydefect 0.10.1 for the correction", "known_error": "Seven anion vacancies' levels were 0.5 eV from measured ones on average."}, "notes": ["Charges from +2 to 0 were calculated, in a supercell of 48 atoms whose images lie 10.7 Å apart. There, at one mean-value k-point, away from Γ, VASP relaxed seven defect structures with PBEsol, and then, with r²SCAN+rVV10, the best at each charge that the defect held. A relaxation stops, often at its first step in the second functional, once it is predicted to gain under 4 meV more in the first or 8 meV in the second, and that gain is counted. One that runs out of steps may have up to 50 meV left. The size correction (after Kumagai and Oba) uses a static permittivity of 13 to 22 by axis.", "Only the nearest neighbours are listed, so longer bonds may be left out.", "The remaining notes are on the crystal's structure and ground state.", "The gap in r²SCAN+rVV10 is typically 20 to 30% too narrow, by our tests."], "caution": "Some of these results are doubtful; see the notes after them.", "structure": {"cell": {"a": 4.107, "b": 8.483, "c": 6.553}, "sites": [["Ba", "2a", 0, 0.07, 0], ["Ba", "2a", 0, 0.6508, 0.0856], ["O", "2a", 0, 0.1251, 0.6207], ["Se", "2a", 0, 0.6479, 0.5933]], "relaxed_in": "r²SCAN+rVV10", "starting_structure": "a calculated one from the Open Quantum Materials Database"}, "values": {"host_band_gap_eV": 2.9, "stable_charges": [2, 1, 0], "further_charges_may_be_stable": true, "transition_levels": [{"charges": "+2/+1", "above_valence_band_eV": 1.31, "below_conduction_band_eV": 1.59}, {"charges": "+1/0", "above_valence_band_eV": 2.39, "below_conduction_band_eV": 0.51}]}, "ground_state": {"method": "r²SCAN+rVV10", "program": "our DFT code", "energy_above_hull_meV_per_atom": 104, "magnetic_order": "none"}, "notes_on_the_results": {"notes": ["VASP then ran HSE06 on three of the defect's structures and on the perfect cell, with the atoms held. Those are the states that were stable in r²SCAN or might become so, and the hybrid hasn't tested any other charge. The valence-band top is the perfect cell's highest level, moved by r²SCAN's step from its k-point to the true top, and the gap of 2.9 eV is HSE06's by our DFT code.", "As the Fermi level rises through the gap, the defect's charge goes from +2 to +1, then 0. (+2/+1) lies 1.31 eV above the valence-band top and 1.59 eV below the conduction-band bottom. (+1/0) lies 2.39 eV above the valence-band top and 0.51 eV below the conduction-band bottom. No negative state was found to be stable in the gap.", "Counting from the valence-band top, the study from r²SCAN+rVV10's energies, in the same gap, has (+2/+1) at 1.24 eV; (+1/0) at 2.41 eV.", "At a charge of +2, one Ba atom nearby moves 1.0 Å away from the site, and then has 3 O at 2.74 Å and 2 Se at 3.15 Å. At a charge of +1, with one unpaired electron and 79% of the atoms' spin on five Ba, its 5 nearest Ba (at first 2.53 to 2.81 Å away) move about 0.2 Å outwards. At a charge of 0, its 5 nearest Ba (at first 2.53 to 2.81 Å away) move about 0.15 Å outwards.", "No run was made at a negative charge, since the search stops where PBEsol shows no level of the defect's own for more electrons, so such a state isn't ruled out.", "HSE06 often makes so wide a gap too narrow, by a few tenths of an eV or, in the widest, by over 2 eV, so levels may lie further from one edge or both than is given, and one just inside the true gap may be missed.", "The remaining notes are on the crystal's structure and ground state.", "Another structure of this formula, one built by analogy with a form of Ba₂OTe, in space group P4/nmm, lies 75 meV per atom below the crystal."]}, "run_times": {"this_property": ["Our DFT code, r²SCAN single point, 2 runs (8 atoms): 15 s (54 k-points) and 27 s (168 k-points) on 4 vCPUs (Intel Xeon).", "Our DFT code, r²SCAN single point with band energies, 3 runs (8 atoms): from 15 s (54 k-points, bands at 4 k-points) to 45 s (54 k-points, bands at 84 k-points) on 4 vCPUs (Intel Xeon), summing to 77 s.", "Our DFT code, HSE06 single point with band energies (8 atoms, 54 k-points, bands at 4 k-points): 80 s on 16 vCPUs (Intel Xeon).", "Our DFT code, r²SCAN DFPT Γ-point phonons, permittivity and Born charges with their ground state (8 atoms, 72 k-points, further k-points of its own for the field's response): 55 s on 16 vCPUs (Intel Xeon).", "pydefect, finite-size charge corrections, 8 runs: 2 s each on 4 vCPUs, summing to 16 s.", "Its runs, timed or not, include those on the perfect crystal, and the semilocal search for the defect's structures."]}}